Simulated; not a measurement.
{"formula": "BaB4O7", "space_group": "Pnma", "property": "vacancy", "of": {"defect": "O vacancy", "site": ["O", "8d", 0.1089, 0.6059, 0.8748], "charge": 0}, "method": {"name": "r²SCAN supercell, relaxed in a fixed cell", "program": "dft", "known_error": "In 25 pure metals the vacancy's energy was 0.3 eV from the measured one on average and up to 1.1 eV off, and O's in twelve oxides 0.8 eV and up to 1.9; no alloy or metallic compound was checked, and of magnetic compounds only two oxides, whose O vacancies were 0.3 and 0.9 eV too high."}, "notes": ["It is in a supercell of 96 atoms that repeats every 8.6 Å.", "In the compound the chemical potential of O is at most its element's, and wherever it is lower, the vacancy costs less by as much.", "Only the neutral defect was calculated, though in a crystal with a gap a charged one may cost less.", "An element's sites are numbered in the order in which the structure lists them.", "The remaining notes are on the crystal's structure and ground state.", "The measured crystal that matches it was made under high pressure, and may be only metastable at normal pressure.", "The gap in r²SCAN is typically 20 to 30% too narrow, by our tests."], "structure": {"cell": {"a": 9.014, "b": 10.997, "c": 4.306}, "sites": [["Ba", "4c", 0.1473, 0.25, 0.2297], ["B", "8d", 0.0894, 0.6264, 0.2062], ["B", "8d", 0.1578, 0.0005, 0.7216], ["O", "4c", 0.3665, 0.25, 0.7861], ["O", "8d", 0.0634, 0.1045, 0.7041], ["O", "8d", 0.1089, 0.6059, 0.8748], ["O", "8d", 0.1957, 0.538, 0.3777]], "relaxed_in": "r²SCAN", "starting_structure": "a measured one from the Crystallography Open Database"}, "values": {"formation_energy_with_its_atom_put_in_its_element_eV": 6.41, "the_same_with_no_atom_moved_eV": 6.97, "element_as": "O₂ molecules", "change_of_net_moment_muB": 0.0}, "ground_state": {"method": "r²SCAN", "program": "dft", "energy_above_hull_meV_per_atom": 0, "magnetic_order": "none"}, "notes_on_the_results": {"notes": ["Of the sites that DFT relaxed, the cheapest is O3.", "Relaxing moves the nearest atoms: 2 B by 0.21 Å inwards. The distances that shorten by 0.4 Å or more, to under 3.6 Å, are 1 B–B from 2.58 to 2.00 Å, 1 B–O from 3.38 to 2.90 Å and 1 B–O from 3.68 to 3.16 Å.", "The crystal's gap in r²SCAN is 7.20 eV, and the vacancy leaves 2.0 electrons in it, about 0.9 eV above the valence band, and 2.0 empty states in it, about 6.6 eV above the valence band.", "A learned potential (PET-OMat) gave DFT its first guesses, and found no other low minimum by pushing the atoms around this vacancy. From the undistorted crystal, DFT reached the same energy. Also relaxed: O2, 0.31 eV higher (its largest move is O's 0.29 Å, its shortest new contact is B–B at 2.14 Å and its highest filled level lies about 1.3 eV above the valence band); O1, 0.67 eV higher (its largest move is B's 0.14 Å and its highest filled level lies about 1.9 eV above the valence band); O4, 0.81 eV higher (its largest move is B's 0.31 Å, its shortest new contact is B–B at 2.20 Å and its highest filled level lies about 1.9 eV above the valence band)."]}, "run_times": {"this_property": ["The learned potential PET-OMat, relaxations of a supercell with a vacancy (95 atoms, 4 defect positions): 90 s on 16 vCPUs (Intel Xeon).", "r²SCAN relaxation in a fixed cell, 9 runs (8 k-points): from 17 s (95 atoms, 5 steps) to 46 s (95 atoms, 9 steps) on 16 vCPUs (AMD EPYC), summing to 4.7 min.", "r²SCAN single point, 22 runs: from 12 s (48 atoms, 48 k-points) to 41 s (95 atoms, 24 k-points) on 16 vCPUs (AMD EPYC), summing to 9.7 min.", "r²SCAN single point (48 atoms, 16 k-points): 16 s on 4 vCPUs (AMD EPYC).", "Together these used 4.2 vCPU-hours.", "Its runs, timed or not, include those on the perfect crystal, but not any shared ones behind its element's energy."]}}